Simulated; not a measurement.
{"formula": "LaTe2", "space_group": "Pma2", "property": "Bader charges", "method": {"name": "r²SCAN+rVV10, with Bader's analysis of the density", "program": "our DFT code", "known_error": "In our tests on over 100 crystals, our DFT code's and VASP's mean charges of an element differed by 0.01 e in the median, and by about 0.3 e at most, in perchlorates, where our DFT code's match a calculation with all the electrons."}, "notes": ["Sites are numbered by element in the order of the structure's list, and are given only where an element's atoms differ by 0.05 e or more.", "A Bader charge is not an oxidation state: in a salt it's usually smaller, and in an alloy it also counts how the atoms share the space.", "Our own script averages the atoms' charges, and gives any maximum of the density on a bond between two like atoms of a non-metal or metalloid to those atoms.", "Electrons between the atoms, as in an electride, count as an atom's unless the density has a maximum there.", "The values leave out spin–orbit coupling.", "The remaining notes are on the crystal's structure and ground state.", "A measured crystal that otherwise matches it is reported with a distortion to a lower symmetry, which the calculated one lacks."], "caution": "The crystal's structure or ground state is in some doubt; see the notes after the results.", "structure": {"cell": {"a": 9.173, "b": 4.559, "c": 9.192}, "sites": [["La", "2a", 0, 0, 0], ["La", "2c", 0.25, 0.4763, 0.4528], ["Te", "2a", 0, 0, 0.36], ["Te", "2b", 0, 0.5, 0.7276], ["Te", "2c", 0.25, 0.494, 0.093], ["Te", "2c", 0.25, 0.9426, 0.7262]], "relaxed_in": "r²SCAN+rVV10", "starting_structure": "a calculated one from the Materials Project"}, "values": {"mean_charges_e": {"La": 1.71, "Te": -0.86}, "charges_of_unlike_sites_e": {"Te1": -1.15, "Te2": -0.54, "Te3": -1.15, "Te4": -0.59}, "mean_basin_volumes_Å3": {"La": 22.7, "Te": 36.7}}, "ground_state": {"method": "r²SCAN+rVV10", "program": "our DFT code", "energy_above_hull_meV_per_atom": 0, "magnetic_order": "none"}, "notes_on_the_results": {"notes": ["The remaining notes are on the crystal's structure and ground state.", "The ground state's bands, in r²SCAN+rVV10, touch or overlap only slightly, and that functional can close a real gap."]}, "run_times": {"this_property": ["Our DFT code, r²SCAN+rVV10 single point with Bader charges (12 atoms, 224 k-points): 28 s on 16 vCPUs (AMD EPYC)."]}}